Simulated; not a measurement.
{"material": "amorphous Al₇₅Mg₂₅ oxynitride with 20% N", "family": "silicate glasses and oxynitrides", "design": {"base": "Al", "second": "Mg", "second_percent": 25, "third": null, "third_percent": 0, "fourth": null, "fourth_percent": 0, "nitrogen": 20}, "nominal_atomic_percent": {"Al": 33.33, "Mg": 11.11, "N": 11.11, "O": 44.44}, "method": "One cell of this glass, which learned potentials quenched from the melt and DFT then relaxed. One cell's values scatter about the glass's. Springs kept the hot anions from pairing. So fast a quench leaves more disorder than a real glass has, and the composition may really crystallise or unmix. VASP then calculated the cells in r²SCAN+rVV10 at one k-point, without spin. A cell counts as relaxed if no force is over 0.15 eV/Å. A learned potential proposes how the ions follow a strain or a field, and directions in which it slides are pinned. That can leave one cell's modulus a fifth too high. The moduli are Voigt's averages, an upper bound. Neighbours are counted within 1.32 times the cation's usual distance to its three nearest anions, and their means are over the cations. The mean bond length averages each kind of bond's median. The formation energy is from the elements' crystals and molecules, whose runs had their own cutoff and k-meshes, with no correction. The electrons' responses are plain r²SCAN's. The spectrum is of independent electrons on a finer mesh, with the empty bands raised by HSE06's shift. Tauc's line is fitted where α is 30,000 to 200,000 per cm, and no gap is given where it ends well below the cells' lowest transitions. The index is at 633 nm, from ε∞ in a finite field, with that spectrum's dispersion.", "check_against_measurements": {"summary": "Against measurements on dense films and bulk glasses of oxides and oxynitrides, this method's mean error, and its root-mean-square error in a change, were: density 1% low and 5% (45 cases); Young's modulus 18% low and 21% (29 cases); index 1% high and 3% (34 cases); dielectric constant κ 3% low and 37% (76 cases); Tauc gap 13% low and 23% (31 cases, and 1 with no value). Over amorphous materials of all sorts, they were 1% high and 2% for 50 bond lengths, and 1% high and 13% for 53 coordination numbers. No formation energy or thermal conductivity was compared.", "properties": {"density": {"bar": "met", "least_change_taken_as_resolved": "12%"}, "Young's modulus": {"bar": "missed, with an error in a change of 21% (23% among films), against a bar of 11% and 64% for predicting no change", "least_change_taken_as_resolved": "26%"}, "refractive index": {"bar": "missed, with an error in a change of 4.1% among films, against a bar of 3.5% and 19% for predicting no change", "least_change_taken_as_resolved": "7%"}, "dielectric constant κ": {"bar": "missed, with an error in a change of 37% (45% among films), against a bar of 15% and 90% for predicting no change", "least_change_taken_as_resolved": "45%"}, "Tauc gap": {"bar": "missed, with an error in a change of 23%, against a bar of 9% and 39% for predicting no change", "least_change_taken_as_resolved": "26%"}, "mean bond length": {"bar": "missed, with an error in a change of 2.7% among films, against a bar of 2% and 22% for predicting no change", "least_change_taken_as_resolved": "4%"}, "mean coordination number": {"bar": "missed, with an error in a change of 13% (15% among films), against a bar of 10% and 69% for predicting no change", "least_change_taken_as_resolved": "17%"}}}, "atoms_in_the_cell": {"Al": 33, "Mg": 11, "N": 11, "O": 44}, "density_g_per_cm3": 2.923, "youngs_modulus_gpa": 153.174, "mean_coordination": 4.318, "mean_bond_length_angstrom": 1.872, "formation_energy_ev_per_atom": -2.73, "static_dielectric_constant": 8.679, "refractive_index": 1.734, "tauc_gap_ev": 4.318, "bulk_modulus_gpa": 116.126, "shear_modulus_gpa": 59.826, "electronic_dielectric_constant": 2.94, "hse06_gap_between_levels_at_gamma_ev": 4.176, "failures": [], "structure_from_the_learned_potential": {"cubic_cell_side_angstrom": 10.476, "positions_angstrom": {"Al": [[7.903, 8.432, 8.025], [5.952, 6.834, 9.463], [7.908, 1.731, 8.228], [2.804, 8.71, 2.746], [5.075, 2.283, 6.602], [7.234, 6.621, 3.299], [7.29, 7.222, 5.756], [7.341, 4.336, 5.35], [4.535, 1.798, 9.961], [5.146, 3.499, 1.776], [0.332, 8.791, 9.58], [1.806, 6.925, 4.882], [9.663, 6.25, 4.082], [10.445, 10.243, 7.243], [8.667, 9.533, 4.325], [2.726, 6.798, 0.318], [6.125, 10.263, 5.933], [6.708, 1.65, 4.064], [2.434, 3.572, 0.507], [7.768, 4.772, 1.27], [2.289, 2.75, 4.866], [0.901, 4.69, 9.24], [9.887, 6.943, 7.336], [8.704, 4.773, 9.095], [2.838, 3.304, 7.943], [2.878, 9.154, 6.171], [3.54, 6.438, 7.439], [6.094, 9.487, 2.661], [7.08, 1.757, 0.983], [10.07, 2.911, 1.114], [6.335, 10.061, 10.031], [0.454, 1.445, 9.354], [10.421, 10.037, 1.513]], "Mg": [[0.912, 10.235, 4.484], [0.146, 4.7, 6.245], [4.568, 4.963, 5.084], [5.955, 4.272, 8.365], [9.559, 1.962, 5.788], [3.933, 0.381, 4.233], [1.924, 1.304, 1.912], [3.021, 9.397, 9.153], [4.892, 6.367, 1.73], [8.093, 7.647, 0.599], [2.162, 4.961, 2.678]], "N": [[10.149, 5.357, 8.122], [8.463, 7.69, 4.366], [10.471, 1.208, 0.687], [6.946, 10.27, 4.162], [9.674, 1.361, 7.896], [6.892, 8.439, 9.512], [1.655, 2.931, 9.278], [2.252, 8.628, 4.487], [6.384, 5.921, 4.774], [7.411, 5.695, 10.136], [9.768, 8.639, 8.05]], "O": [[9.591, 10.401, 5.599], [3.757, 4.495, 1.406], [3.254, 2.605, 6.387], [2.551, 5.059, 8.025], [6.682, 10.423, 1.284], [8.068, 6.77, 7.277], [9.855, 4.162, 10.348], [0.689, 3.044, 5.5], [5.838, 3.881, 6.341], [1.704, 9.771, 1.849], [7.748, 3.503, 8.298], [1.832, 7.982, 9.949], [8.294, 3.031, 1.48], [4.656, 0.066, 9.644], [1.204, 3.345, 1.842], [8.642, 5.881, 2.418], [6.462, 7.76, 2.166], [0.878, 6.04, 3.62], [3.222, 3.99, 4.028], [4.41, 9.939, 5.925], [6.507, 1.134, 7.129], [8.985, 5.002, 5.19], [7.354, 1.035, 9.749], [6.937, 8.83, 6.572], [7.868, 2.666, 4.884], [2.222, 1.25, 3.899], [1.183, 10.297, 9.06], [1.819, 5.315, 0.148], [1.555, 10.274, 6.458], [3.018, 7.056, 2.083], [3.238, 6.236, 5.701], [9.752, 8.731, 0.515], [6.064, 2.175, 2.539], [6.205, 4.929, 2.148], [5.206, 6.085, 8.026], [0.379, 6.741, 5.909], [5.803, 2.834, 0.216], [3.154, 8.152, 7.609], [4.453, 6.968, 10.398], [5.21, 1.65, 4.961], [4.358, 9.594, 2.788], [3.374, 2.034, 0.772], [4.525, 2.77, 8.445], [9.822, 10.052, 3.125]]}}, "structure_relaxed_by_dft": {"cubic_cell_side_angstrom": 10.462, "positions_angstrom": {"Al": [[7.891, 8.423, 8.008], [5.95, 6.821, 9.448], [7.901, 1.736, 8.215], [2.794, 8.703, 2.734], [5.066, 2.273, 6.597], [7.224, 6.597, 3.281], [7.275, 7.21, 5.739], [7.331, 4.335, 5.336], [4.526, 1.794, 9.952], [5.153, 3.507, 1.778], [0.337, 8.773, 9.569], [1.808, 6.921, 4.864], [9.65, 6.244, 4.065], [10.432, 10.233, 7.242], [8.65, 9.515, 4.324], [2.73, 6.778, 0.323], [6.114, 10.25, 5.925], [6.695, 1.647, 4.06], [2.431, 3.565, 0.51], [7.781, 4.769, 1.256], [2.289, 2.74, 4.863], [0.896, 4.682, 9.23], [9.873, 6.937, 7.32], [8.689, 4.779, 9.075], [2.829, 3.293, 7.935], [2.87, 9.144, 6.168], [3.534, 6.428, 7.424], [6.083, 9.473, 2.656], [7.071, 1.754, 0.983], [10.052, 2.909, 1.12], [6.327, 10.046, 10.016], [0.448, 1.442, 9.348], [10.398, 10.026, 1.514]], "Mg": [[0.904, 10.221, 4.493], [0.161, 4.702, 6.229], [4.566, 4.96, 5.074], [5.944, 4.264, 8.337], [9.544, 1.961, 5.789], [3.921, 0.372, 4.227], [1.911, 1.303, 1.907], [3.017, 9.381, 9.151], [4.889, 6.365, 1.742], [8.086, 7.633, 0.6], [2.16, 4.943, 2.679]], "N": [[10.141, 5.356, 8.113], [8.452, 7.673, 4.353], [10.447, 1.206, 0.689], [6.93, 10.253, 4.155], [9.666, 1.365, 7.891], [6.883, 8.425, 9.497], [1.649, 2.926, 9.275], [2.256, 8.626, 4.478], [6.375, 5.908, 4.759], [7.401, 5.697, 10.12], [9.754, 8.63, 8.042]], "O": [[9.57, 10.38, 5.602], [3.755, 4.49, 1.411], [3.241, 2.579, 6.384], [2.55, 5.045, 8.002], [6.667, 10.414, 1.283], [8.058, 6.762, 7.261], [9.83, 4.157, 10.339], [0.685, 3.04, 5.481], [5.827, 3.872, 6.328], [1.697, 9.758, 1.834], [7.737, 3.506, 8.279], [1.835, 7.96, 9.941], [8.283, 3.024, 1.492], [4.644, 0.062, 9.63], [1.196, 3.339, 1.846], [8.643, 5.879, 2.403], [6.454, 7.752, 2.161], [0.881, 6.03, 3.608], [3.222, 3.978, 4.028], [4.401, 9.925, 5.925], [6.505, 1.135, 7.116], [8.981, 4.993, 5.177], [7.339, 1.041, 9.733], [6.926, 8.817, 6.555], [7.856, 2.662, 4.88], [2.214, 1.245, 3.894], [1.186, 10.284, 9.059], [1.819, 5.302, 0.15], [1.552, 10.263, 6.457], [3.02, 7.047, 2.087], [3.233, 6.227, 5.685], [9.74, 8.712, 0.518], [6.052, 2.18, 2.539], [6.214, 4.937, 2.139], [5.197, 6.074, 8.013], [0.389, 6.745, 5.897], [5.793, 2.836, 0.218], [3.141, 8.137, 7.599], [4.457, 6.946, 10.39], [5.199, 1.64, 4.956], [4.348, 9.583, 2.776], [3.363, 2.027, 0.776], [4.518, 2.76, 8.433], [9.806, 10.052, 3.129]]}}, "run_times": ["melt and quench on the learned potential PET-MAD-S 1.6 (with VASP's single points, to correct its pressure), 6 runs (99 atoms): 5,560 to 6,271 s each on 4 vCPUs (AMD EPYC).", "r²SCAN+rVV10 relaxation in VASP, 6 runs (99 atoms): 183 to 507 s each on 16 vCPUs (AMD EPYC, Intel Xeon).", "r²SCAN response to a field in VASP, 4 runs (99 atoms): 378 to 723 s each on 16 vCPUs (AMD EPYC, Intel Xeon).", "r²SCAN+rVV10 force constants in VASP, 4 runs (99 atoms): 348 to 700 s each on 16 vCPUs (AMD EPYC, Intel Xeon).", "r²SCAN+rVV10 elastic constants in VASP, 6 runs (99 atoms): 611 to 1,126 s each on 16 vCPUs (AMD EPYC, Intel Xeon).", "HSE06 levels in VASP, 4 runs (99 atoms): 101 to 177 s each on 16 vCPUs (AMD EPYC, Intel Xeon).", "r²SCAN optical spectrum in VASP, 4 runs (99 atoms): 308 to 391 s each on 16 vCPUs (AMD EPYC, Intel Xeon)."]}